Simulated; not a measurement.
{"formula": "MgPdPtCu", "space_group": "Pmmm", "property": "electric field gradients and quadrupole couplings", "method": {"name": "r²SCAN", "program": "our DFT code", "known_error": "These runs use's own PAW data, which differ from the ground state's."}, "notes": ["The gradients are for atoms at rest. Vzz is the tensor's principal value of largest size. A coupling is the size of eQVzz/h, for the isotope's tabulated quadrupole moment Q (Stone, IAEA, INDC(NDS)-0833, 2021).", "Spin–orbit coupling is left out, which can move the gradients at and beside Pt. In our tests it moved some heavy elements' by next to nothing, and Bi's in Bi₂Se₃ by over half.", "We haven't compared a gradient at Pt with measurement, so the known error doesn't cover it."], "caution": "Some of these results are doubtful; see the notes after them.", "values": {"sites": {"Mg": {"Vzz_1e21_V_per_m2": 0.72, "asymmetry": 0.69, "isotope": "25Mg", "quadrupole_coupling_size_MHz": 3.47, "highest_NQR_line_MHz": 0.967}, "Pd": {"Vzz_1e21_V_per_m2": -6.22, "asymmetry": 0.92, "isotope": "105Pd", "quadrupole_coupling_size_MHz": 99.3, "highest_NQR_line_MHz": 26.6}, "Pt": {"Vzz_1e21_V_per_m2": -13.4, "asymmetry": 0.75, "Vzz_axis": "along b"}, "Cu": {"Vzz_1e21_V_per_m2": 1.61, "asymmetry": 0.94, "isotope": "63Cu", "quadrupole_coupling_size_MHz": 8.55, "highest_NQR_line_MHz": 4.86}}}, "structure": {"cell": {"a": 3.507, "b": 4.013, "c": 4.062}, "sites": [["Mg", "1a", 0, 0, 0], ["Pd", "1f", 0.5, 0.5, 0], ["Pt", "1d", 0.5, 0, 0.5], ["Cu", "1g", 0, 0.5, 0.5]], "relaxed_in": "r²SCAN", "starting_structure": "a calculated one from the Alexandria database"}, "ground_state": {"method": "r²SCAN", "program": "our DFT code", "energy_above_hull_meV_per_atom": 13, "magnetic_order": "none"}, "notes_on_the_results": {"notes": ["By Löwdin's projections in our DFT code, Pt's d orbitals hold 9.36 electrons, and dxy + dx²−y² − (dxz + dyz)/2 − dz² is +0.05, with z along the axis of Vzz. These counts move charge from anions to cations, so they compare only between sites with like neighbours, and to about 0.03 electron. A positive imbalance makes Vzz more positive, but uneven p orbitals, which aren't counted, often outweigh it.", "The gradient at Pd and Pt is what is left of large parts that cancel. In our repeats of gradients over 0.3 × 10²¹ V/m² that passed our other checks, our DFT code's and VASP's sizes differed by over a quarter at 3 of 36 sites of Pd.", "At Mg, Pd and Cu, a coarser mesh of k-points may change the gradient by up to a quarter, or by 0.04 × 10²¹ V/m² where it is small.", "Where the asymmetry is near 1, Vzz's sign and axis say little."]}, "run_times": {"this_property": ["Our DFT code, r²SCAN single point with electric field gradients (4 atoms, 17,480 k-points): 3.2 min on 4 vCPUs (Intel Xeon).", "Our DFT code, r²SCAN single point with electric field gradients on a coarser k-mesh as a check (4 atoms, 6,400 k-points): 37 s on 4 vCPUs (Intel Xeon).", "Our DFT code, r²SCAN single point (4 atoms, 3,696 k-points): 42 s on 4 vCPUs (AMD EPYC).", "Together these used 18 vCPU-minutes."]}}